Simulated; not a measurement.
{"formula": "ZrZn12", "space_group": "I4/mmm", "property": "plasma frequency and Fermi velocity", "method": {"name": "r²SCAN", "program": "The DFT code and BoltzTraP2 26.3.1", "known_error": "In our tests on 28 metals, its plasma frequencies missed the measured ones by 13% in the median and were mostly too high, most of all in the magnets Fe and FeSn, at 1.7 and 2.6 times the measured."}, "notes": ["BoltzTraP2 interpolated the bands from 120 irreducible k-points. The sums over the Fermi surface are at 300 K, without spin–orbit coupling. The plasma frequency is Drude's, unscreened. All electrons are taken to have one mean free path λ, which isn't calculated. Correlations that make electrons heavier are left out."], "structure": {"cell": {"a": 8.578, "c": 5.145}, "sites": [["Zr", "2a", 0, 0, 0], ["Zn", "8f", 0.25, 0.25, 0.25], ["Zn", "8i", 0.352, 0, 0], ["Zn", "8j", 0.2872, 0.5, 0]], "relaxed_in": "r²SCAN", "starting_structure": "a calculated one, made by putting other elements into a structure from the Materials Project or the Crystallography Open Database and relaxing it with the learned potential PET-OMat"}, "values": {"plasma_frequency_eV": 5.29, "rms_fermi_velocity_1e5_m_per_s": 7.69, "resistivity_times_mean_free_path_1e-16_ohm_m2": 15.4, "lowest_plasma_frequency_eV": 4.82, "highest_plasma_frequency_eV": 6.11, "resistivity_times_mean_free_path_along_best_axis_1e-16_ohm_m2": 11.4, "resistivity_times_mean_free_path_along_worst_axis_1e-16_ohm_m2": 18.6}, "ground_state": {"method": "r²SCAN", "program": "dft", "energy_above_hull_meV_per_atom": 0, "magnetic_order": "none"}, "notes_on_the_results": {"notes": ["The plasma frequency is 4.82 eV in the ab plane and 6.11 along c, with a root mean square of 5.29. On their own k-mesh, these sums have 0.26 states per eV and atom at the Fermi level.", "The resistivity times λ is 18.6 × 10⁻¹⁶ Ω m² in the ab plane and 11.4 along c, with a harmonic mean of 15.4."]}, "run_times": {"this_property": ["r²SCAN single point with band energies (13 atoms, 256 k-points, bands at 51 k-points): 22 s on 4 vCPUs (AMD EPYC).", "r²SCAN single point with band energies, 2 runs (13 atoms, 256 k-points): 10 s (bands at 120 k-points) and 23 s (bands at 320 k-points) on 16 vCPUs (AMD EPYC).", "BoltzTraP2, band interpolation and Boltzmann transport, 2 runs (13 atoms, 5 bands): 9 s (51 irreducible k-points) and 10 s (120 irreducible k-points) on 4 vCPUs (AMD EPYC).", "Together these used 12 vCPU-minutes."]}}